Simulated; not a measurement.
{"formula": "PrGdCu2O2S2", "space_group": "P4mm", "property": "magnetic ground state among collinear orders", "method": {"name": "r²SCAN", "program": "our DFT code", "known_error": "On compounds whose moments are Gd's in our tests, it told rightly whether a magnet has a net moment or is an antiferromagnet in 74 of 88, and gave a net moment to 14 of the 68 antiferromagnets. Its competing phases and elements may have used any of our builds. Put on one zero, their energies agreed within 0.13 meV per atom in nine of ten, but about one magnetic run in fifty ended in another state."}, "notes": ["The moments are spins alone, and a site's is that within a sphere whose radius is about 0.4 of its atom's shortest bond.", "Pr is calculated as trivalent, with its 4f electrons held in the core, so their moment and levels are left out. Its PAW file is pslibrary's, regenerated with an added f projector that was set by agreement with VASP.", "Pr's filled 4f level can really lie above the anions' bands, and narrow the gap greatly.", "The gap in r²SCAN is usually too narrow, unless a real 4f level lies inside it."], "caution": "Some of these results are doubtful; see the notes after them.", "values": {"magnetic_order_without_the_4f_moments_of_Pr": "antiferromagnetic", "kind_of_order_is_decided_in_this_method": true, "net_moment_without_the_4f_moments_of_Pr_μB_per_formula_unit": 0.0, "site_moments_without_the_4f_moments_of_Pr_μB": {"Gd": [6.84, -6.84]}, "list_of_orders": [{"order": "the ground state's order (spins opposed in all of the Gd–Gd pairs at 3.90 Å and none at 8.43 Å)", "energy_meV_per_magnetic_atom": -1.9}, {"order": "spins opposed in all of the Gd–Gd pairs at 3.90 Å and all at 8.43 Å", "energy_meV_per_magnetic_atom": -1.8}, {"order": "spins opposed in half of the Gd–Gd pairs at 3.90 Å and all at 8.43 Å", "energy_meV_per_magnetic_atom": -0.9}, {"order": "spins opposed in half of the Gd–Gd pairs at 3.90 Å and none at 8.43 Å", "energy_meV_per_magnetic_atom": -0.9}, {"order": "parallel spins", "energy_meV_per_magnetic_atom": 0}]}, "structure": {"cell": {"a": 3.901, "c": 8.434}, "sites": [["Pr", "1a", 0, 0, 0], ["Gd", "1b", 0.5, 0.5, 0.2884], ["Cu", "2c", 0.5, 0, 0.6418], ["O", "2c", 0.5, 0, 0.1539], ["S", "1a", 0, 0, 0.4807], ["S", "1b", 0.5, 0.5, 0.8122]], "relaxed_in": "r²SCAN", "starting_structure": "a calculated one from the Open Quantum Materials Database"}, "ground_state": {"method": "r²SCAN", "program": "our DFT code", "energy_above_hull_meV_per_atom": 15}, "notes_on_the_results": {"notes": ["By their coarse meshes of k-points, the list's energies can be several meV off.", "Spins are opposed in all of the Gd–Gd pairs at 3.90 Å and in none at 5.52 Å. The spins form alternating (110) layers, 2.8 Å apart.", "This is the lowest state found from six collinear starts. The list's distances and energies, per Gd, are from rougher runs with fewer k-points, on the structure relaxed from parallel spins. With the full k-points, and relaxed only where that promised a gain, this state lies 1.8 meV per Gd below parallel spins. Relaxing this order promised next to no gain, so its structure is the one to which the parallel start relaxed. The list leaves out further states, from 0.0 up."]}}